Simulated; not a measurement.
{"what": "The passage of one HF molecule from the gas through graphene with a six-atom hole (one ring).", "series": ["Gases through graphene with a six-atom hole (one ring) (the gas changes)", "HF through openings in graphene (the opening changes)", "HF through sheets with a six-atom hole (one ring) (the sheet changes)"], "method": "Plane-wave PAW DFT in VASP 6.6.1, with Gaussian smearing of 0.05 eV, and a correction of the energy for the cell's dipole. Structures, and every value that names no other method, are from r²SCAN+rVV10 on a shifted 2×2 k-mesh, at its own lattice constant. Structures, paths and vibrations are on quicker settings (450 eV, coarser grids and softer datasets), and the values under energies are single points at 500 eV. At each minimum and top the next lower total moment was tried too. So was the next higher, if the free guest and the empty sheet have that much, if moments were opposed, or if the gap for turning a spin was under 1.2 eV. Where a low-lying state had two or more unpaired electrons on separate atoms, one start with those opposed was tried as well. The values of HSE06+D3(BJ), rev-vdW-DF2, RPBE+D3(0) are single points at those structures, from r²SCAN+rVV10's lowest spin state and any of another total within 0.4 eV, and not their own minima or saddles. D3 is added by the library dftd3, with no three-body term. Each value under energies includes the change that r²SCAN+rVV10 gave on a shifted 4×4 k-mesh. The periodic cell is neutral, with one guest, and the sheet free-standing, with no substrate or field. Spin is collinear, with no spin–orbit coupling. Energies are static, with no zero-point or thermal terms, except where they say so.", "search": "The learned potential PET-MAD-S 1.6 proposed the structures. It relaxed the gas from 36 random places and turns within the sheet, each at a fixed height and within 3.0 Å of the defect's middle, and from ten above it. From 0 of the lowest of those in which the gas and the sheet stayed whole, it pulled the gas out to both sides, which gave no whole way through. For its well, r²SCAN+rVV10 also relaxed the gas from just over that middle, in two turns. Minima were relaxed in r²SCAN+rVV10 with every atom free and the cell fixed. No way was tried on which the gas comes out in pieces or changes atoms with the sheet, and reactions weren't searched for, so a lower route or minimum may exist.", "lab_check": "This kind missed four of its five marks against measurements, in r²SCAN+rVV10, one of them only for want of two rates. The barriers out of bilayer silica's cage for Ar, Kr and Xe are 1% under, 11% over and 22% over those that we infer from release temperatures on Ru (Zhong et al., Adv. Funct. Mater. 29, 1806583), so their rise from Ar to Xe is 57% too steep. Ten wells on graphene are 19% deeper in all than values scaled from graphite's, and neon's twice as deep. Three wells' heights are within 4%. Of twelve measured limits on rates through perfect sheets, ten are met, and for two we have no rate. We found no measured barrier for a known vacancy, boundary or hole, so those are unchecked.", "known_errors": "The search can miss a lower path or minimum. Eight random cases were searched again, harder and from another seed: seven gave the same within 2 meV, and one a top 16% higher. In cells 1.8 times as large, three cases on graphene and h-BN had tops and wells within 7%. The other functionals are at the main one's lattice constant, so part of their spread is strain. In graphene and h-BN, RPBE gains about 0.8 eV for each Å by which the sheet's bonds lengthen in all, which can be most of a low barrier, and rev-vdW-DF2 a third of that. On the chalcogenides that turns the relaxations' noise into up to 0.01 eV, or all of helium's well. ", "definitions": "Energies count from the free, relaxed gas and the empty sheet, unless they say otherwise. The path runs from above the sheet to below it. A height is that of the gas's centre of mass over the sheet's middle plane, as that lies about the opening. A well is a minimum in which the gas is whole, and none of its atoms lies within 1.2 times their covalent radii's sum of one of the sheet's. A minimum that fails that test counts as bonded, but for a noble gas's. The energy that is simply called the well's is that of the lowest before the path's first hump, or where the faces are alike, of any deeper one after its last, whose mirror image would come first. One within the opening is any between the first and last humps, and can lie outside the sheet. The contacts are the shortest, and the tightest for the atoms' covalent radii, and needn't be whole shells. An element's widening is the mean move, away from the gas and within the sheet's plane, of its atom that is nearest to the gas and any up to 0.3 Å further. A tilt is the angle of the line from its F to its H from the upward normal.", "empty_sheet": {"cell": "C66", "lattice_constant_A": 2.456, "faces_are_alike": true, "widest_straight_channel_radius_to_the_nuclei_A": 2.92, "buckling_A": 0.0, "cell_moment_muB": 0, "largest_opposed_moments_in_the_atoms'_spheres_muB": {"r²SCAN+rVV10": [0.58, -0.58], "HSE06+D3(BJ)": [0.58, -0.58], "rev-vdW-DF2": [0.51, -0.51], "RPBE+D3(0)": [0.52, -0.52]}, "about": "It was relaxed from the lowest form that an earlier search, in our DFT code, had found from starts near the plain cut. One whose atoms have hopped to other sites could be lower.", "largest_move_as_the_opening_relaxed_A": 0.09}, "free_gas": {"bonds_A": ["F–H 0.928"], "moment_muB": 0}, "outcome": "There is no barrier to give, as the learned potential found no way on which the gas came through whole and left the sheet's atoms in their places. DFT didn't test that. The search met a minimum in which the gas has broken, 4.06 eV under the free gas in r²SCAN+rVV10, which includes any change in the sheet's own form. The barrier to that wasn't calculated.", "energies": {"well_over_the_free_gas_eV": {"r²SCAN+rVV10": -0.24, "HSE06+D3(BJ)": -0.192, "rev-vdW-DF2": -0.238, "RPBE+D3(0)": -0.23}, "bonded_minimum_over_the_free_gas_eV": {"r²SCAN+rVV10": -4.06, "HSE06+D3(BJ)": -4.21, "rev-vdW-DF2": -4.21, "RPBE+D3(0)": -3.96}}, "agreement": {"well_over_the_free_gas": "The 4 functionals span 0.048 eV (20% of r²SCAN+rVV10's value), and agree on the sign."}, "well": {"height_A": 1.72, "from_the_axis_A": 0.36, "tilt_degrees": 143, "own_bonds_A": ["F–H 0.939"], "closest_contacts_A": ["H to C 2.26"], "bader_charge_e": -0.05, "largest_move_of_a_sheet_atom_A": 0.02, "cell_moment_muB": 0, "largest_opposed_moments_in_the_atoms'_spheres_muB": {"r²SCAN+rVV10": [0.59, -0.58], "HSE06+D3(BJ)": [0.58, -0.58], "rev-vdW-DF2": [0.52, -0.52], "RPBE+D3(0)": [0.53, -0.53]}}, "bonded_minimum": {"height_A": -0.32, "from_the_axis_A": 1.54, "tilt_degrees": 77, "own_bonds_A": ["F–H 1.916"], "closest_contacts_A": ["H to C 1.07", "F to C 1.35"], "bader_charge_e": -0.56, "largest_move_of_a_sheet_atom_A": 0.19, "cell_moment_muB": 0, "largest_opposed_moments_in_the_atoms'_spheres_muB": {"r²SCAN+rVV10": [0.58, -0.59], "HSE06+D3(BJ)": [0.57, -0.58], "rev-vdW-DF2": [0.52, -0.53], "RPBE+D3(0)": [0.52, -0.54]}}, "structures": {"about": "Cartesian positions in Å, from r²SCAN+rVV10, of the guest and then of 24 of the sheet's atoms about its way.", "cell": [[14.737, 0.0, 0.0], [-7.368, 12.762, 0.0], [0.0, 0.0, 14.0]], "empty": ["C -1.22 3.55 0.00", "C 0.00 2.92 0.00", "C -1.23 4.97 0.00", "C 2.46 -2.83 0.00", "C 3.69 -3.55 0.00", "C 2.53 -1.46 0.00", "C 2.53 1.46 0.00", "C 3.68 0.71 0.00", "C 1.22 3.55 0.00", "C 2.46 2.83 0.00", "C 1.23 4.97 0.00", "C 3.68 -0.71 0.00", "C 4.92 -1.42 0.00", "C 4.92 1.42 0.00", "C 3.69 3.55 0.00", "C -3.68 0.71 0.00", "C -2.46 -2.83 0.00", "C -1.22 -3.55 0.00", "C -3.68 -0.71 0.00", "C -2.53 -1.46 0.00", "C -2.53 1.46 0.00", "C -2.46 2.83 0.00", "C 0.00 -2.92 0.00", "C 1.22 -3.55 0.00"], "well": ["F 0.28 0.17 1.75", "H 0.78 0.45 1.01", "C -1.22 3.55 0.00", "C 0.00 2.93 0.00", "C -1.23 4.97 0.00", "C 2.46 -2.83 -0.01", "C 3.69 -3.55 0.00", "C 2.53 -1.46 0.00", "C 2.54 1.46 0.02", "C 3.69 0.71 0.01", "C 1.22 3.55 0.00", "C 2.46 2.84 0.01", "C 1.23 4.97 0.00", "C 3.69 -0.71 0.00", "C 4.92 -1.42 0.00", "C 4.92 1.42 0.01", "C 3.69 3.55 0.01", "C -3.68 0.71 -0.01", "C -2.46 -2.83 -0.01", "C -1.22 -3.55 -0.01", "C -3.68 -0.71 -0.01", "C -2.53 -1.46 -0.01", "C -2.53 1.46 -0.01", "C -2.46 2.83 -0.01", "C 0.00 -2.92 -0.01", "C 1.22 -3.55 -0.01"], "bonded_minimum": ["F -1.41 -0.71 -0.35", "H 0.09 -1.81 0.09", "C -1.23 3.55 -0.03", "C 0.00 2.93 -0.02", "C -1.23 4.97 0.00", "C 2.46 -2.85 0.08", "C 3.70 -3.55 0.07", "C 2.54 -1.48 0.09", "C 2.53 1.46 0.04", "C 3.68 0.71 0.05", "C 1.22 3.55 0.00", "C 2.46 2.83 0.02", "C 1.23 4.97 0.01", "C 3.69 -0.72 0.07", "C 4.92 -1.43 0.06", "C 4.91 1.42 0.03", "C 3.69 3.55 0.01", "C -3.69 0.72 -0.11", "C -2.45 -2.83 -0.09", "C -1.20 -3.54 -0.03", "C -3.71 -0.72 -0.12", "C -2.54 -1.44 -0.19", "C -2.55 1.47 -0.10", "C -2.47 2.84 -0.06", "C 0.03 -2.89 0.05", "C 1.22 -3.58 0.06"]}, "run_times": ["r²SCAN+rVV10 relaxations of the perfect sheet's unit in VASP, at eight lattice constants (2 atoms): 292 s on 8 vCPUs (AMD EPYC).", "r²SCAN+rVV10 relaxation in VASP, with any trials of other spin states, 6 runs (66 to 68 atoms): 2,184 to 18,765 s each on 16 vCPUs (AMD EPYC, Intel Xeon).", "r²SCAN+rVV10 relaxation in VASP, with any trials of other spin states (2 atoms): 159 s on 8 vCPUs (Intel Xeon).", "a search for resting places and paths, by the learned potential PET-MAD-S 1.6 (68 atoms): 243 s on 8 vCPUs (Intel Xeon).", "single points in VASP, with any trials of other spin states, by r²SCAN+rVV10, rev-vdW-DF2, RPBE+D3(0), 3 runs (66 to 68 atoms): 6,444 to 12,767 s each on 16 vCPUs (AMD EPYC).", "single points in VASP, with any trials of other spin states, by r²SCAN+rVV10, HSE06+D3(BJ), 3 runs (66 to 68 atoms): 2,235 to 6,619 s each on 32 vCPUs (AMD EPYC).", "the guest's vibrations by finite differences, in r²SCAN+rVV10, in VASP (2 atoms): 469 s on 8 vCPUs (AMD EPYC).", "single points in VASP, with any trials of other spin states, by r²SCAN+rVV10, rev-vdW-DF2, RPBE+D3(0) (2 atoms): 163 s on 8 vCPUs (AMD EPYC).", "single points in VASP, with any trials of other spin states, by r²SCAN+rVV10, HSE06+D3(BJ) (2 atoms): 154 s on 8 vCPUs (AMD EPYC).", "single points in VASP, with any trials of other spin states, by r²SCAN+rVV10 (2 atoms): 62 s on 8 vCPUs (AMD EPYC)."]}